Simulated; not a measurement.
{"formula": "Gd4Si2O7S3", "space_group": "I4_1/amd", "property": "effective masses", "method": {"name": "r²SCAN without spin–orbit coupling or phonons, as the bare bands' conductivity masses, averaged over each edge's carriers at 300 K", "program": "The DFT code and BoltzTraP2 26.3.1"}, "notes": ["A carrier's mass is the harmonic mean over directions.", "The distance to the next band is the least at one k-point, among the states within 0.1 eV of the edge.", "A density-of-states mass is that of one band with both spins which would hold as many carriers.", "Spin–orbit coupling on its heavy atoms can change the masses markedly.", "The moments are held in their order, which a real crystal may have lost at 300 K. Another order, even of nearly the same energy, can halve or double a heavy mass.", "Values are capped at 50 mₑ. A heavier mass is only rough, and the interpolation's noise can make it far too light.", "The remaining notes are on the crystal's structure and ground state.", "The gap in r²SCAN is typically 20 to 30% too narrow, by our tests.", "r²SCAN can choose the wrong magnetic order, or give one to a crystal that really has none."], "caution": "Some of these results are doubtful; see the notes after them.", "values": {"electron_mass_mₑ": "over 50", "electron_masses_by_direction_mₑ": {"in the ab plane": 48, "along c": "over 50"}, "electron_density_of_states_mass_mₑ": 9.2, "effective_density_of_conduction_states_at_300_K_per_cm3": 7e+20, "conduction_bottom_at": "Γ", "distance_to_the_next_conduction_band_of_its_spin_eV": 0.0, "distance_to_the_conduction_bottom_of_the_other_spin_eV": 0.34, "hole_mass_mₑ": 7.6, "hole_masses_by_direction_mₑ": {"in the ab plane": 11, "along c": 4.7}, "hole_density_of_states_mass_mₑ": 4.6, "effective_density_of_valence_states_at_300_K_per_cm3": 2.5e+20, "valence_top_at": "Γ", "distance_to_the_next_valence_band_of_its_spin_eV": 0.0, "distance_to_the_valence_top_of_the_other_spin_eV": 0.01}, "structure": {"origin_choice": 2, "cell": {"a": 11.775, "c": 13.828}, "sites": [["Gd", "16g", 0.1717, 0.4217, 0.875], ["Gd", "16h", 0, 0.0135, 0.342], ["Si", "16h", 0, 0.1252, 0.0969], ["O", "8e", 0, 0.25, 0.1476], ["O", "16h", 0, 0.0198, 0.1744], ["O", "32i", 0.121, 0.1092, 0.0423], ["S", "4a", 0, 0.75, 0.125], ["S", "4b", 0, 0.25, 0.375], ["S", "16f", 0.3527, 0, 0]], "relaxed_in": "r²SCAN", "starting_structure": "a measured one from the Crystallography Open Database"}, "ground_state": {"method": "r²SCAN", "program": "dft", "energy_above_hull_meV_per_atom": 0, "magnetic_order": "ferrimagnetic", "kind_of_order_is_decided_in_this_method": false}, "notes_on_the_results": {"notes": ["Electrons, whose edge lies at Γ: 48.3 mₑ in the ab plane and 60 along c, with a harmonic mean of 52. Their density-of-states mass, that of one band with both spins which would hold as many carriers as all their valleys do, is 9.16 mₑ. At the edge's own wavevector, the next band of its spin lies 0.07 eV higher. Among the states within 0.1 eV of the edge, that vertical distance falls to zero. The other spin's edge lies about 0.34 eV higher.", "HSE06 puts a band edge in another valley, so the masses may differ from these.", "The conduction bottom is probably gadolinium's empty 4f level, as it chiefly was in 161 of the 162 similar crystals with such heavy electrons whose edges we analysed. The electrons' masses then depend strongly on where that level falls, and in one repeat a second code's was nearly three times as heavy.", "The remaining notes are on the crystal's structure and ground state.", "The magnetic order is undecided, since the lowest states are too close to rank with confidence. Its opposed Gd moments are equal, as in an antiferromagnet, and it counts as ferrimagnetic only because no symmetry relates their sites."], "on_the_method": {"known_error": "We have no test on magnets or on bands as narrow as its electrons' and holes', whose masses depend strongly on the functional, and whose real carriers often hop as small polarons."}}, "run_times": {"this_property": ["r²SCAN single point with band energies, 9 runs (64 atoms, 4×4×4 k-mesh, spin-polarised): from 1.8 min (bands at 12 k-points) to 8.6 min (bands at 108 k-points) on 16 vCPUs, summing to 43 min.", "BoltzTraP2, band interpolation and Boltzmann transport (64 atoms, 68 bands, 106 irreducible k-points): 11 s on 4 vCPUs (AMD EPYC).", "Together these used 12 vCPU-hours."]}}